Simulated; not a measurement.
{"compound": "C6H18SSi2", "formula": "C6H18SSi2", "g_per_mol": 178.4, "smiles": "C[Si](C)(C)S[Si](C)(C)C", "crystal": "The start is a measured structure (at 100 K, Jens P. Eussner and Stefanie Dehnen, 2014, doi:10.1039/C4cc05666C; COD 7115670). As it's used here, it's in C2/c and is made of molecules, with 2 C6H18SSi2 in a primitive cell.", "method": "Plane-wave PAW DFT in VASP 6.6.1, at 520 eV, without spin–orbit coupling. rev-vdW-DF2 relaxed the crystal, with its cell and in its starting symmetry unless a mode at Γ proved clearly unstable, and the free molecule. r²SCAN-D4, r²SCAN+rVV10 and, in all but the dearest crystals, PBE0-D4 are single points on those structures. The compound is taken to stay this crystal and to evaporate whole: melting, other crystal forms, the loss of a ligand and decomposition weren't calculated, so a value doesn't show that it can be sublimed. Each molecule is in a cube that keeps it over 9 Å from its images, with a dipole correction. The crystal's k-mesh is 3×2×2 for its energies, in a primitive cell of 5.6×9.7×11.5 Å. PBE0's exact exchange is cut off at 7 Å in both phases. No larger or smaller molecule was tried in the vapour. Every method shares rev-vdW-DF2's harmonic vibrations. The crystal has no thermal expansion or disorder, which overstates the entropy of sublimation and the pressure. The gas is ideal, with one conformer and any mirror image. Above its melting point the real pressure is the liquid's, which is lower. The vibrations come from finite differences, of 0.015 Å in the gas and 0.015 Å in the crystal, in a cell of 162 atoms at one k-point, with Phonopy and no dipole–dipole correction. Imaginary modes count as real, and none as under 8 cm⁻¹. By our own approximation, each group that can turn has a weak further spring, so that its entropy tends to a free rotor's and doesn't grow without limit.", "known_errors": ["In a check against measurements, rev-vdW-DF2 met our marks for enthalpies and temperatures, but missed our mark for changes between like compounds. They're mostly halides, carbonyls, cyclopentadienyls and β-diketonates, with no amide or alkoxide. Some vibrations, single points and gases' shapes were redone after its first scores.", "On 69 measured crystals the enthalpy's mean error was 13% in rev-vdW-DF2, 13% in r²SCAN-D4, 19% in r²SCAN+rVV10 and 11% in PBE0-D4, with biases of +8%, +3%, +17% and +3%. Part of that is the measurements', as two of one compound differ by 13% on average, in the 39 that have several. In rev-vdW-DF2 the change between 92 like pairs was off by 14 kJ/mol (81% of its mean size), with the right sign in 40 of the 53 changes of 10 kJ/mol or more.", "On 29, the kelvins at which a measured pressure is reached were off by 8%, 12%, 8% and 12%, in that order of methods, and the pressures by a mean 1.0, 1.6, 1.0 and 1.7 powers of ten. For the 16 metal-organics, hypothetical packings included, log10 of the calculated pressure over the measured one averaged +1.2, +1.9, +0.1 and +2.4, and 9 M(acac)3's entropies of sublimation were 12 to 20% too high, which r²SCAN+rVV10's high enthalpies offset.", "Hypothetical packings were off by 24% in 25 enthalpies and 15% in 6 temperatures, in rev-vdW-DF2. The worst temperature, ZrBr4's, was off by -44%.", "A second DFT program, our DFT code, repeated 44 early crystals' static energies on the same structures. It differed by a mean 1.5% in r²SCAN+rVV10, but was always lower in rev-vdW-DF2: by 4 to 7% for compounds with carbon, and by up to 18% for halides.", "In small crystals, 680 eV (six tested) or finer grids (five) moved the static energies by 0.6% at most. Another 3 Å on the least vacuum and the mesh's least repeat (eleven) moved them by up to 0.3%, or 2% in SbI3. A larger cell for the vibrations moved six crystals' entropies by up to 1.6%, and their lowest optical modes by up to 7%, but in 39 whose first cell had forces of over 0.04 eV/Å it moved the entropy by up to 6%, and in 17 of those a low mode by 10 to 58%. ", "For a random 30 early molecules of over 35 atoms, a longer search of the gas's shapes, from another seed, gained at most 0.6 kJ/mol (0.3% of the static energy). "], "spin": {"net_unpaired_electrons": "0", "about": "No other spin of the crystal's own molecule was calculated."}, "sublimation": [{"change": "C6H18SSi2, crystal → C6H18SSi2, gas", "static_energy_kJ_per_mol": {"rev-vdW-DF2": 80.3, "r²SCAN-D4": 68.2, "r²SCAN+rVV10": 74.2, "PBE0-D4": 72.4, "range": "12.1 kJ/mol, 16% of their mean size"}, "enthalpy_at_298_K_kJ_per_mol": {"rev-vdW-DF2": 75.8, "r²SCAN-D4": 63.6, "r²SCAN+rVV10": 69.7, "PBE0-D4": 67.8, "range": "12.2 kJ/mol, 18% of their mean size"}, "entropy_at_298_K_and_1_bar_J_per_mol_K": 201, "zero_point_change_kJ_per_mol": -2.9}], "vapour_pressure_over_the_crystal": {"°C": [-25, 25, 75], "log10_Pa": {"r²SCAN-D4": [2.1, 4.4, 6.0], "r²SCAN+rVV10": [0.8, 3.3, 5.1], "PBE0-D4": [1.2, 3.6, 5.3]}, "K_at_which_it_is_133_Pa_(1_Torr)": {"rev-vdW-DF2": 295, "r²SCAN-D4": 248, "r²SCAN+rVV10": 272, "PBE0-D4": 265, "range": "47 K, 17% of their mean size"}}, "parts_of_the_first_static_energy_kJ_per_mol": {"parting_the_rigid_molecules_in_rev-vdW-DF2": 84.4, "their_relaxing_in_the_gas_in_rev-vdW-DF2": -4.1, "the_D4_term_of_r²SCAN-D4": 47.7, "the_D4_term_of_PBE0-D4": 79.6}, "in_rev-vdW-DF2": {"mean_bonds_Å": {"measured": {"Si–S": 2.152, "Si–C": 1.865}, "relaxed_crystal": {"Si–S": 2.172, "Si–C": 1.879}, "gas": {"Si–S": 2.163, "Si–C": 1.879}}, "crystal": {"density_g_per_cm3": 1.089, "short_contacts_between_molecules_Å": {"H···H": 2.3, "S···H": 3.05, "C···H": 3.02}, "lowest_optical_modes_at_Γ_cm-1": "34 34 48 52 56 61 61 73 74 74 77 82", "space_group": "C2/c", "hall_symbol": "-C 2yc", "cell_Å_and_degrees": [18.506, 5.631, 11.503, 90.0, 114.739, 90.0], "fractional_sites": "S 0.0000 0.8499 0.7500; Si 0.8999 0.0770 0.7264; C 0.8689 0.2669 0.5791; C 0.8179 0.8600 0.7041; C 0.9212 0.2651 0.8717; H 0.9126 0.4068 0.5887; H 0.8119 0.3547 0.5617; H 0.8600 0.1577 0.4947; H 0.8007 0.7592 0.6143; H 0.7652 0.9578 0.6999; H 0.8357 0.7322 0.7837; H 0.8645 0.3325 0.8693; H 0.9583 0.4201 0.8748; H 0.9511 0.1651 0.9616"}, "gas": {"C6H18SSi2": {"search": "The learned potential OrbMol-v2 relaxed 24 shaken starts, with any groups turned, and no other isomer tried. DFT relaxed the shape that it has in the crystal's start, and the potential's lowest. They ended within 0.3 kJ/mol.", "dipole_D": 1.64, "symmetry_within_0.3_Å": {"symmetry_number": 2, "is_chiral": true}, "lowest_modes_cm-1": "50 53 97 135 142 150 150 156 163 168 182 185", "structure_Å": "S -0.267 -1.153 -0.323; Si -0.987 0.651 -1.274; Si 1.014 -0.535 1.307; C -1.559 1.943 -0.032; C 0.327 1.385 -2.400; C -2.447 0.075 -2.305; C -0.005 0.008 2.790; C 2.202 0.837 0.811; C 1.982 -2.083 1.743; H -2.314 1.528 0.653; H -2.016 2.790 -0.571; H -0.730 2.342 0.571; H 1.205 1.734 -1.838; H -0.085 2.244 -2.957; H 0.670 0.637 -3.132; H -3.244 -0.337 -1.669; H -2.143 -0.708 -3.017; H -2.866 0.915 -2.882; H -0.593 0.913 2.579; H 0.655 0.223 3.647; H -0.705 -0.787 3.090; H 2.900 1.034 1.642; H 1.683 1.781 0.584; H 2.795 0.550 -0.071; H 2.639 -1.896 2.608; H 1.306 -2.912 2.004; H 2.609 -2.410 0.899"}}}, "run_times": ["r²SCAN single point on a molecule, to choose its spin, in VASP (27 atoms): 40 s on 16 vCPUs (AMD EPYC).", "rev-vdW-DF2 relaxation of a crystal and its cell in VASP (54 atoms): 283 s on 16 vCPUs (AMD EPYC).", "rev-vdW-DF2 force constants of a crystal by finite differences in VASP (162 atoms): 3,852 s on 16 vCPUs (AMD EPYC).", "phonons and free energies from the force constants, in Phonopy (54 atoms): 2 s on 4 vCPUs (AMD EPYC).", "single points on a crystal, up to r²SCAN+rVV10, in VASP (54 atoms): 117 s on 16 vCPUs (Intel Xeon).", "single points on a crystal, up to PBE0, in VASP (54 atoms): 1,007 s on 16 vCPUs (AMD EPYC).", "rev-vdW-DF2 single point on a molecule in its crystal's shape, in VASP (27 atoms): 193 s on 16 vCPUs (AMD EPYC).", "a search of a molecule's shapes, with the learned potential OrbMol-v2 (27 atoms): 47 s on 8 vCPUs (AMD EPYC).", "rev-vdW-DF2 relaxation of a molecule in VASP, 2 runs (27 atoms): 151 to 349 s each on 16 vCPUs (AMD EPYC).", "rev-vdW-DF2 force constants of a molecule by finite differences in VASP, 2 runs (27 atoms): 1,341 to 2,094 s each on 16 vCPUs (AMD EPYC).", "single points on a molecule, up to r²SCAN+rVV10, in VASP (27 atoms): 457 s on 16 vCPUs (AMD EPYC).", "single points on a molecule, up to PBE0, in VASP (27 atoms): 129 s on 16 vCPUs (AMD EPYC)."]}